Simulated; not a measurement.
{"series": "Guests making the same hops into vacancies of amorphous Ta₅₀N₃₂O₁₈: hop 4, between sites of Ta", "what_changes": "the guest", "about": "These values are gathered from the members' own records, and the series may have further members that aren't given here. A pair of members is compared in the methods that have both. The methods disagree on it if two put it in opposite orders, each by more than any stated margin, and it's otherwise too close to tell if one is within that margin. Signs are counted likewise. A percentage is null where the mean size is within the margin. Agreement between methods doesn't show that they're right.", "quantities": [{"quantity": "the energy of putting the guest on that site, against both elements, in eV", "methods_and_checks": ["Plane-wave PAW DFT, on paths that a learned potential proposed, in cells of 100 to 120 atoms that learned potentials quenched. The other methods are single points on them, and PBEsol's and RPBE's are scaled to their own volumes. This sort of host hasn't been checked. In metallic glasses, changes between guests in the main method's mean activation over the host's own atom missed those in measured activation energies of diffusion by 105% of their size. Sites differ, and one guest's barriers in one host scatter by a median 60% of their mean."], "members": [{"member": "Li", "r²SCAN": 0.01, "PBEsol": 0.34, "RPBE": 0.0}, {"member": "Be", "r²SCAN": 0.24, "PBEsol": 0.58, "RPBE": 0.25}, {"member": "B", "note": "With no vacancy beside it, the guest slid 1.0 Å off the site.", "r²SCAN": 1.1, "PBEsol": 1.63, "RPBE": 1.06}, {"member": "Na", "r²SCAN": 1.47, "RPBE": 1.72}, {"member": "Mg", "r²SCAN": 0.72, "PBEsol": 0.98, "RPBE": 0.72}, {"member": "Al", "PBEsol": 1.02, "RPBE": 0.78}, {"member": "Si", "PBEsol": 1.78, "RPBE": 1.7}, {"member": "P", "PBEsol": 1.5, "RPBE": 1.26}, {"member": "K", "r²SCAN": 3.47, "PBEsol": 3.61, "RPBE": 3.91}, {"member": "Ti", "r²SCAN": -1.19, "PBEsol": -1.1, "RPBE": -1.12}, {"member": "V", "r²SCAN": -0.39, "PBEsol": -0.27, "RPBE": -0.37}, {"member": "Cr"}, {"member": "Mn"}, {"member": "Fe"}, {"member": "Co"}, {"member": "Ni"}, {"member": "Cu", "r²SCAN": 0.96, "PBEsol": 1.15, "RPBE": 1.02}, {"member": "Zn", "r²SCAN": 1.24, "PBEsol": 1.38}, {"member": "Ga", "r²SCAN": 0.95, "PBEsol": 1.23, "RPBE": 1.21}, {"member": "Ge", "r²SCAN": 1.42, "PBEsol": 1.54, "RPBE": 1.6}, {"member": "Y", "r²SCAN": 0.16, "PBEsol": 0.22, "RPBE": 0.37}, {"member": "Zr", "r²SCAN": -0.59, "PBEsol": -0.57, "RPBE": -0.55}, {"member": "Nb", "r²SCAN": -0.15, "PBEsol": -0.13, "RPBE": -0.15}, {"member": "Mo", "r²SCAN": 0.59, "PBEsol": 0.6, "RPBE": 0.55}, {"member": "Ru", "r²SCAN": 1.05, "PBEsol": 1.22, "RPBE": 1.04}, {"member": "Rh", "PBEsol": 0.95, "RPBE": 0.76}, {"member": "Pd", "r²SCAN": 0.77, "PBEsol": 0.95, "RPBE": 0.78}, {"member": "Ag", "r²SCAN": 2.04, "PBEsol": 2.13, "RPBE": 2.03}, {"member": "In", "r²SCAN": 2.48, "PBEsol": 2.53, "RPBE": 2.62}, {"member": "Sn", "r²SCAN": 2.7, "PBEsol": 2.59, "RPBE": 2.77}, {"member": "Sb", "r²SCAN": 2.68, "PBEsol": 2.68, "RPBE": 2.73}, {"member": "La", "r²SCAN": 1.59, "PBEsol": 1.54, "RPBE": 1.71}, {"member": "Hf", "r²SCAN": -0.59, "PBEsol": -0.53, "RPBE": -0.48}, {"member": "Re", "r²SCAN": 1.06, "PBEsol": 1.16, "RPBE": 1.09}, {"member": "Ir", "PBEsol": 1.58, "RPBE": 1.38}, {"member": "Pt", "r²SCAN": 0.62, "RPBE": 0.7}, {"member": "Au", "r²SCAN": 1.52, "PBEsol": 1.78, "RPBE": 1.63}, {"member": "Bi", "r²SCAN": 3.69, "PBEsol": 3.7, "RPBE": 3.82}]}, {"quantity": "the guest's binding to the vacancy, positive where they attract, in eV", "methods_and_checks": ["Plane-wave PAW DFT, on paths that a learned potential proposed, in cells of 100 to 120 atoms that learned potentials quenched. The other methods are single points on them, and PBEsol's and RPBE's are scaled to their own volumes. This sort of host hasn't been checked. In metallic glasses, changes between guests in the main method's mean activation over the host's own atom missed those in measured activation energies of diffusion by 105% of their size. Sites differ, and one guest's barriers in one host scatter by a median 60% of their mean."], "members": [{"member": "Li", "note": "The guest's places with and without the vacancy are 1.0 Å apart, so the difference between two sites might count as binding."}, {"member": "Be", "note": "The guest's places with and without the vacancy are 1.5 Å apart, so the difference between two sites might count as binding."}, {"member": "B", "note": "The guest's places with and without the vacancy are 2.1 Å apart, so the difference between two sites would count as binding."}, {"member": "Na", "note": "The guest's places with and without the vacancy are 1.0 Å apart, so the difference between two sites might count as binding."}, {"member": "Mg", "note": "The guest's places with and without the vacancy are 1.1 Å apart, so the difference between two sites might count as binding."}, {"member": "Al", "note": "Its record lists a doubt.", "PBEsol": 0.78, "RPBE": 0.63}, {"member": "Si", "note": "The guest's places with and without the vacancy are 1.6 Å apart, so the difference between two sites might count as binding."}, {"member": "P", "note": "The guest's places with and without the vacancy are 1.5 Å apart, so the difference between two sites might count as binding."}, {"member": "K", "note": "The guest's places with and without the vacancy are 1.7 Å apart, so the difference between two sites might count as binding."}, {"member": "Ti", "note": "The guest's places with and without the vacancy are 1.1 Å apart, so the difference between two sites might count as binding."}, {"member": "V", "note": "The guest's places with and without the vacancy are 1.1 Å apart, so the difference between two sites might count as binding."}, {"member": "Cr"}, {"member": "Mn"}, {"member": "Fe"}, {"member": "Co"}, {"member": "Ni"}, {"member": "Cu", "note": "The guest's places with and without the vacancy are 1.1 Å apart, so the difference between two sites might count as binding."}, {"member": "Zn", "note": "The guest's places with and without the vacancy are 1.3 Å apart, so the difference between two sites might count as binding."}, {"member": "Ga", "note": "The guest's places with and without the vacancy are 1.4 Å apart, so the difference between two sites might count as binding."}, {"member": "Ge", "note": "The guest's places with and without the vacancy are 1.4 Å apart, so the difference between two sites might count as binding."}, {"member": "Y", "note": "The guest's places with and without the vacancy are 1.1 Å apart, so the difference between two sites might count as binding."}, {"member": "Zr", "r²SCAN": 0.71, "PBEsol": 0.62, "RPBE": 0.64}, {"member": "Nb", "note": "The guest's places with and without the vacancy are 1.0 Å apart, so the difference between two sites might count as binding."}, {"member": "Mo", "note": "Its record lists a doubt.", "r²SCAN": -0.39, "PBEsol": -0.31, "RPBE": -0.34}, {"member": "Ru", "note": "Its record lists a doubt.", "r²SCAN": -0.16, "PBEsol": -0.13, "RPBE": -0.18}, {"member": "Rh", "note": "The guest's places with and without the vacancy are 1.7 Å apart, so the difference between two sites might count as binding."}, {"member": "Pd", "note": "The guest's places with and without the vacancy are 1.3 Å apart, so the difference between two sites might count as binding."}, {"member": "Ag", "note": "The guest's places with and without the vacancy are 1.0 Å apart, so the difference between two sites might count as binding."}, {"member": "In", "note": "Its record lists a doubt.", "r²SCAN": 0.76, "PBEsol": 0.72, "RPBE": 0.72}, {"member": "Sn", "note": "Its record lists a doubt.", "PBEsol": 0.76, "RPBE": 0.89}, {"member": "Sb", "note": "Its record lists a doubt.", "PBEsol": 0.63, "RPBE": 0.53}, {"member": "La", "note": "The guest's places with and without the vacancy are 1.6 Å apart, so the difference between two sites might count as binding."}, {"member": "Hf", "note": "The guest's places with and without the vacancy are 1.0 Å apart, so the difference between two sites might count as binding."}, {"member": "Re", "note": "The guest's places with and without the vacancy are 1.1 Å apart, so the difference between two sites might count as binding."}, {"member": "Ir", "note": "The guest's places with and without the vacancy are 1.8 Å apart, so the difference between two sites might count as binding."}, {"member": "Pt", "note": "The guest's places with and without the vacancy are 1.7 Å apart, so the difference between two sites might count as binding."}, {"member": "Au", "note": "The guest's places with and without the vacancy are 1.3 Å apart, so the difference between two sites might count as binding."}, {"member": "Bi", "note": "The guest's places with and without the vacancy are 1.4 Å apart, so the difference between two sites might count as binding."}]}, {"quantity": "the hop's barrier, in eV", "methods_and_checks": ["Plane-wave PAW DFT, on paths that a learned potential proposed, in cells of 100 to 120 atoms that learned potentials quenched. The other methods are single points on them, and PBEsol's and RPBE's are scaled to their own volumes. This sort of host hasn't been checked. In metallic glasses, changes between guests in the main method's mean activation over the host's own atom missed those in measured activation energies of diffusion by 105% of their size. Sites differ, and one guest's barriers in one host scatter by a median 60% of their mean."], "members": [{"member": "Li", "note": "Its record lists a doubt.", "r²SCAN": 0.14, "RPBE": 0.18}, {"member": "Be", "note": "Its record lists a doubt.", "r²SCAN": 0.24, "PBEsol": 0.28, "RPBE": 0.18}, {"member": "B", "note": "From both sites the guest relaxed to within 1 Å of one place, so it makes no hop between them."}, {"member": "Na", "note": "Its record lists a doubt.", "r²SCAN": 0.2, "PBEsol": 0.16, "RPBE": 0.25}, {"member": "Mg", "note": "Its record lists a doubt.", "r²SCAN": 0.46, "PBEsol": 0.33, "RPBE": 0.39}, {"member": "Al", "note": "Its record lists a doubt.", "r²SCAN": 0.8, "PBEsol": 0.6, "RPBE": 0.64}, {"member": "Si", "note": "Its record lists a doubt.", "r²SCAN": 2.28, "PBEsol": 1.96, "RPBE": 2.09}, {"member": "P", "note": "From both sites the guest relaxed to within 1 Å of one place, so it makes no hop between them."}, {"member": "K", "note": "From both sites the guest relaxed to within 1 Å of one place, so it makes no hop between them."}, {"member": "Ti", "r²SCAN": 0.95, "PBEsol": 0.85, "RPBE": 1.01}, {"member": "V", "note": "Its record lists a doubt.", "r²SCAN": 0.69, "PBEsol": 0.97, "RPBE": 0.96}, {"member": "Cr"}, {"member": "Mn"}, {"member": "Fe"}, {"member": "Co"}, {"member": "Ni"}, {"member": "Cu", "note": "The guest hardly rests at its start, as its path rises by under 0.05 eV, on the band or in the single points."}, {"member": "Zn", "note": "From both sites the guest relaxed to within 1 Å of one place, so it makes no hop between them."}, {"member": "Ga", "note": "Its record lists a doubt.", "r²SCAN": 0.22}, {"member": "Ge", "note": "Its record lists a doubt.", "PBEsol": 2.44, "RPBE": 2.52}, {"member": "Y", "note": "Its record lists a doubt.", "r²SCAN": 0.57, "PBEsol": 0.44, "RPBE": 0.56}, {"member": "Zr", "r²SCAN": 0.91, "PBEsol": 1.0, "RPBE": 1.02}, {"member": "Nb", "r²SCAN": 1.19, "PBEsol": 1.12, "RPBE": 1.27}, {"member": "Mo", "note": "Its record lists a doubt.", "r²SCAN": 1.38, "PBEsol": 0.99, "RPBE": 1.4}, {"member": "Ru", "note": "Its record lists a doubt.", "r²SCAN": 1.7, "PBEsol": 1.6, "RPBE": 1.7}, {"member": "Rh", "note": "Its record lists a doubt.", "PBEsol": 2.11, "RPBE": 2.23}, {"member": "Pd", "note": "Its record lists a doubt.", "PBEsol": 1.56, "RPBE": 1.74}, {"member": "Ag", "note": "From both sites the guest relaxed to within 1 Å of one place, so it makes no hop between them."}, {"member": "In", "note": "Its record lists a doubt.", "r²SCAN": 1.47, "PBEsol": 1.42, "RPBE": 1.43}, {"member": "Sn", "note": "From both sites the guest relaxed to within 1 Å of one place, so it makes no hop between them."}, {"member": "Sb", "note": "From both sites the guest relaxed to within 1 Å of one place, so it makes no hop between them."}, {"member": "La", "note": "From both sites the guest relaxed to within 1 Å of one place, so it makes no hop between them."}, {"member": "Hf", "r²SCAN": 1.04, "PBEsol": 0.99, "RPBE": 1.13}, {"member": "Ta", "r²SCAN": 1.41, "PBEsol": 1.34, "RPBE": 1.49}, {"member": "Re", "note": "Its record lists a doubt.", "r²SCAN": 1.62, "PBEsol": 1.33, "RPBE": 1.61}, {"member": "Ir", "note": "Its record lists a doubt.", "r²SCAN": 3.72, "PBEsol": 3.16, "RPBE": 3.5}, {"member": "Pt", "note": "Its record lists a doubt.", "r²SCAN": 3.7, "PBEsol": 3.35, "RPBE": 3.43}, {"member": "Au", "note": "From both sites the guest relaxed to within 1 Å of one place, so it makes no hop between them."}, {"member": "Bi", "note": "From both sites the guest relaxed to within 1 Å of one place, so it makes no hop between them."}]}, {"quantity": "the energy of forming the vacancy beside the guest and making the hop, over that for the host's own atom, in eV", "methods_and_checks": ["Plane-wave PAW DFT, on paths that a learned potential proposed, in cells of 100 to 120 atoms that learned potentials quenched. The other methods are single points on them, and PBEsol's and RPBE's are scaled to their own volumes. This sort of host hasn't been checked. In metallic glasses, changes between guests in the main method's mean activation over the host's own atom missed those in measured activation energies of diffusion by 105% of their size. Sites differ, and one guest's barriers in one host scatter by a median 60% of their mean."], "members": [{"member": "Li", "note": "The guest's places with and without the vacancy are 1.0 Å apart, so the difference between two sites might count as binding."}, {"member": "Be", "note": "The guest's places with and without the vacancy are 1.5 Å apart, so the difference between two sites might count as binding."}, {"member": "B", "note": "From both sites the guest relaxed to within 1 Å of one place, so it makes no hop between them."}, {"member": "Na", "note": "The guest's places with and without the vacancy are 1.0 Å apart, so the difference between two sites might count as binding."}, {"member": "Mg", "note": "The guest's places with and without the vacancy are 1.1 Å apart, so the difference between two sites might count as binding."}, {"member": "Al", "note": "Its record lists a doubt.", "r²SCAN": -1.47, "PBEsol": -1.51, "RPBE": -1.49}, {"member": "Si", "note": "The guest's places with and without the vacancy are 1.6 Å apart, so the difference between two sites might count as binding."}, {"member": "P", "note": "From both sites the guest relaxed to within 1 Å of one place, so it makes no hop between them."}, {"member": "K", "note": "From both sites the guest relaxed to within 1 Å of one place, so it makes no hop between them."}, {"member": "Ti", "note": "The guest's places with and without the vacancy are 1.1 Å apart, so the difference between two sites might count as binding."}, {"member": "V", "note": "The guest's places with and without the vacancy are 1.1 Å apart, so the difference between two sites might count as binding."}, {"member": "Cr"}, {"member": "Mn"}, {"member": "Fe"}, {"member": "Co"}, {"member": "Ni"}, {"member": "Cu", "note": "The guest hardly rests at its start, as its path rises by under 0.05 eV, on the band or in the single points."}, {"member": "Zn", "note": "From both sites the guest relaxed to within 1 Å of one place, so it makes no hop between them."}, {"member": "Ga", "note": "The guest's places with and without the vacancy are 1.4 Å apart, so the difference between two sites might count as binding."}, {"member": "Ge", "note": "The guest's places with and without the vacancy are 1.4 Å apart, so the difference between two sites might count as binding."}, {"member": "Y", "note": "The guest's places with and without the vacancy are 1.1 Å apart, so the difference between two sites might count as binding."}, {"member": "Zr", "r²SCAN": -1.22, "PBEsol": -0.96, "RPBE": -1.12}, {"member": "Nb", "note": "The guest's places with and without the vacancy are 1.0 Å apart, so the difference between two sites might count as binding."}, {"member": "Mo", "note": "Its record lists a doubt.", "r²SCAN": 0.36, "RPBE": 0.25}, {"member": "Ru", "note": "Its record lists a doubt.", "r²SCAN": 0.44, "PBEsol": 0.39, "RPBE": 0.39}, {"member": "Rh", "note": "The guest's places with and without the vacancy are 1.7 Å apart, so the difference between two sites might count as binding."}, {"member": "Pd", "note": "The guest's places with and without the vacancy are 1.3 Å apart, so the difference between two sites might count as binding."}, {"member": "Ag", "note": "From both sites the guest relaxed to within 1 Å of one place, so it makes no hop between them."}, {"member": "In", "note": "Its record lists a doubt.", "r²SCAN": -0.7, "PBEsol": -0.63, "RPBE": -0.78}, {"member": "Sn", "note": "From both sites the guest relaxed to within 1 Å of one place, so it makes no hop between them."}, {"member": "Sb", "note": "From both sites the guest relaxed to within 1 Å of one place, so it makes no hop between them."}, {"member": "La", "note": "From both sites the guest relaxed to within 1 Å of one place, so it makes no hop between them."}, {"member": "Hf", "note": "The guest's places with and without the vacancy are 1.0 Å apart, so the difference between two sites might count as binding."}, {"member": "Re", "note": "The guest's places with and without the vacancy are 1.1 Å apart, so the difference between two sites might count as binding."}, {"member": "Ir", "note": "The guest's places with and without the vacancy are 1.8 Å apart, so the difference between two sites might count as binding."}, {"member": "Pt", "note": "The guest's places with and without the vacancy are 1.7 Å apart, so the difference between two sites might count as binding."}, {"member": "Au", "note": "From both sites the guest relaxed to within 1 Å of one place, so it makes no hop between them."}, {"member": "Bi", "note": "From both sites the guest relaxed to within 1 Å of one place, so it makes no hop between them."}]}]}